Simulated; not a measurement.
{"formula": "Gd3(BO3)S3", "space_group": "P-1", "property": "altermagnetism and spin splitting", "method": {"name": "r²SCAN", "program": "dft", "known_error": "Its classing of a given order agreed with a second analysis for all 137 antiferromagnets in our tests, so it is as sure as the calculated order and structure."}, "notes": ["These values belong to the calculated collinear order, which may well not be the real one, and another order would have others.", "The remaining notes are on the crystal's structure and ground state.", "The gap in r²SCAN is typically 20 to 30% too narrow, by our tests.", "r²SCAN can choose the wrong magnetic order, or give one to a crystal that really has none."], "caution": "The crystal's structure or ground state is in some doubt; see the notes after the results.", "structure": {"cell": {"a": 3.983, "b": 7.609, "c": 11.186, "alpha": 91.25, "beta": 91.24, "gamma": 90.49}, "sites": [["Gd", "2i", 0.2262, 0.2379, 0.006], ["Gd", "2i", 0.2294, 0.6298, 0.6771], ["Gd", "2i", 0.2639, 0.1397, 0.6477], ["B", "2i", 0.3912, 0.5602, 0.1478], ["O", "2i", 0.2654, 0.6297, 0.0442], ["O", "2i", 0.2776, 0.4014, 0.1882], ["O", "2i", 0.3216, 0.3638, 0.802], ["S", "2i", 0.2367, 0.6264, 0.4176], ["S", "2i", 0.252, 0.9413, 0.8602], ["S", "2i", 0.2533, 0.1158, 0.395]], "relaxed_in": "r²SCAN", "starting_structure": "a measured one from the Crystallography Open Database"}, "values": {"is_altermagnet": false, "largest_spin_moment_within_a_sphere_μB": 6.92}, "ground_state": {"method": "r²SCAN", "program": "dft", "energy_above_hull_meV_per_atom": 0, "magnetic_order": "antiferromagnetic", "kind_of_order_is_decided_in_this_method": false}, "notes_on_the_results": {"notes": ["In the calculated order, spins are opposed in all of the Gd2–Gd3 pairs at 3.74 Å and in all at 3.90 Å. An element's sites are numbered as they come in the structure. The real crystal's pattern can be another.", "It isn't an altermagnet, since an inversion takes one spin's atoms to the other's, which makes the two spins' bands the same at every k-point. None of the orders that were searched is one.", "The remaining notes are on the crystal's structure and ground state.", "The magnetic order is undecided, since the lowest states are too close to rank with confidence.", "The gap depends on the order: in r²SCAN and on the same k-points, another state, with a net moment of 7.0 μB per formula unit, has a gap that is 0.21 eV narrower."]}}